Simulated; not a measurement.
{"formula": "La2MnZnN", "space_group": "P4/mmm", "property": "optical response and colour of a metal", "method": {"name": "r²SCAN", "program": "dft", "known_error": "In our tests on 21 metals, its reflectance near 633 nm missed the measured one by 4 percentage points in the median, but by 19 to 28 in copper, TiN and AuAl₂, and in an earlier test by 38 in VN."}, "notes": ["The spectrum is that of independent particles, without local fields or spin–orbit coupling. The free electrons' damping isn't calculated, but taken as 0.1 eV. The transitions between bands are smeared by 0.1 eV, and their lifetimes, which would smooth peaks and dips, are left out.", "A reflectance is a flat surface's at normal incidence, and the colour is that of its mirror reflection in daylight. They and ε are means over polarisations. The film is free-standing and has that mean ε, and the sunlight is AM1.5G. The sphere is far smaller than the wavelength, and a value for a range is a mean over photon energy.", "These are the figures of the magnetic order that is given, and can change much with that order. The plasma energy and colour can be far off if the moments are false. r²SCAN misplaces the f levels of La, so the transitions from or to them are unreliable.", "The lowest plasmon is taken as the first energy at which ε₁ rises through zero with an ε₂ under 2, or under 5 if that zero is sharp. The strongest peak of energy loss can lie far higher. Over 8 eV ε₁ often grazes zero, so the plasmon can be many eV wide, and another zero could have counted. Its energy hasn't been tested against measurement.", "The remaining notes are on the crystal's structure and ground state.", "r²SCAN can give a metal moments that are too large, or that the real one lacks, and can choose the wrong order."], "structure": {"cell": {"a": 5.284, "c": 3.812}, "sites": [["La", "2e", 0, 0.5, 0.5], ["Mn", "1a", 0, 0, 0], ["Zn", "1c", 0.5, 0.5, 0], ["N", "1b", 0, 0, 0.5]], "relaxed_in": "r²SCAN", "starting_structure": "a calculated one from the Alexandria database"}, "values": {"unscreened_plasma_energy_of_free_electrons_eV": 2.78, "least_unscreened_plasma_energy_over_polarisations_eV": 2.46, "polarisation_of_plasmon_and_onset": "across c", "lowest_plasmon_eV": 11.91, "interband_onset_eV": null, "reflectance_percent": {"450 nm": 49, "550 nm": 54, "633 nm": 56, "650 nm": 56}, "permittivity_at_633_nm": {"ε1": -3.5, "ε2": 17}, "interband_ε2": {"0.5 eV": 61, "0.75 eV": 60, "1 eV": 40, "1.25 eV": 24, "1.5 eV": 20, "2 eV": 16, "3 eV": 7.7, "5 eV": 5.9}, "plasmonic_quality_−ε1/ε2_at_633_nm": 0.21, "colour_CIELAB": {"L*": 78, "a*": 0, "b*": 5, "C*": 5}, "sunlight_absorbed_by_an_opaque_piece_percent": 42, "daylight_through_a_10_nm_film_percent": 31, "width_of_hyperbolic_range_eV": 0.0, "absorption_of_a_small_sphere_in_water_um2_per_um3": {"400 to 700 nm": 24, "700 to 1350 nm": 6.2}, "mean_interband_ε2_from_800_to_2500_nm": 41}, "ground_state": {"method": "r²SCAN", "program": "dft", "energy_above_hull_meV_per_atom": 2, "magnetic_order": "antiferromagnetic"}, "notes_on_the_results": {"notes": ["The free electrons' plasma energy is 2.78 eV (2.9 across c and 2.5 along c). The plasmon is given for light polarised across c, where the crystal conducts best. That polarisation's ε₁ first rises through zero at 0.33 eV, but with an ε₂ of 95 that is too damped to count as a plasmon. The lowest zero that is sharp, or has little loss, is the plasmon at 11.91 eV.", "Up to 8 eV, the mean ε₂ of the transitions between bands has local peaks of 62 at 0.6 eV and 7.2 at 4.6 eV. For light polarised across c, the ε₂ of the transitions between bands is already over 1 at 0.3 eV, the lowest energy that is looked at, so no onset is given. A clear window, in which it stays under 1 just above the plasmon, is looked for only where the plasmon lies under 5 eV.", "At 633 nm, by axis, ε is −5.7 + 16i across c and 0.84 + 20i along c. Depending on the polarisation, it reflects 58% across c and 53% along c, a contrast of 5 points.", "Between 0.5 and 5 eV, a small sphere of it in water absorbs with its most prominent peak at 4.00 eV, where its cross-section for each volume is 59 μm² per μm³ and ε is −2.8 + 6.3i for the polarisation that absorbs most. By 5 eV that cross-section has risen further, to 75. The sphere's plasmon needs ε₁ near −3.5 and a small ε₂.", "From 6.10 eV to 6.70 eV, ε₁ is negative for one polarisation and positive for another, and that is the widest of several such stretches. But to count as hyperbolic it has to be larger in size than ε₂ in both, and no such range is 0.05 eV wide. Within that stretch it comes nearest at 6.28 eV, where ε is 0.51 + 4.0i across c and −2.8 + 6.4i along c."]}, "run_times": {"this_property": ["r²SCAN single point with independent-particle optics (10 atoms, 400 k-points, 100-point k-mesh for the optics, 174 bands, k·p interpolation between the k-points, spin-polarised): 2.6 min on 4 vCPUs (Intel Xeon)."]}}